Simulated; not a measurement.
{"formula": "CrIrF6", "space_group": "R-3", "property": "electric field gradients and quadrupole couplings", "method": {"name": "r²SCAN+U (U = 1 eV on Cr)", "program": "dft", "known_error": "These runs use the DFT code's usual PAW data, as the ground state did."}, "notes": ["The gradients are for atoms at rest. Vzz is the tensor's principal value of largest size. A coupling is the size of eQVzz/h, for the isotope's tabulated quadrupole moment Q (Stone, IAEA, INDC(NDS)-0833, 2021).", "Spin–orbit coupling is left out, which can move the gradients at and beside Ir. In our tests it moved some heavy elements' by next to nothing, and Bi's in Bi₂Se₃ by over half.", "The gradients are those of the magnetic state, whose order, uneven filling of the orbitals or slight distortion can give a site a gradient or an asymmetry that the structure's symmetry forbids. Where it makes a site's atoms differ, the largest is given. An NQR line leaves out the hyperfine field of that order, which would split it.", "The remaining notes are on the crystal's structure and ground state.", "In our tests on five chlorides and bromides, the gap in r²SCAN with a U was up to 1.5 eV too narrow. We have tested no fluoride, whose gap may be several eV too narrow.", "With spin–orbit coupling a gap in r²SCAN+U is usually too narrow, so it needn't be nearer the real one than the gap without.", "r²SCAN+U can choose the wrong magnetic order, or give one to a crystal that really has none."], "structure": {"cell": {"a": 4.917, "c": 13.553}, "sites": [["Cr", "3a", 0, 0, 0], ["Ir", "3b", 0, 0, 0.5], ["F", "18f", -0.0194, 0.3232, 0.4148]], "relaxed_in": "r²SCAN+U (U = 1 eV on Cr)", "starting_structure": "a calculated one from the Open Quantum Materials Database"}, "values": {"sites": {"Cr": {"Vzz_1e21_V_per_m2": -0.49, "asymmetry": 0.0, "isotope": "53Cr", "quadrupole_coupling_size_MHz": 1.77, "highest_NQR_line_MHz": 0.885}, "Ir": {"Vzz_1e21_V_per_m2": -1.46, "asymmetry": 0.0, "Vzz_axis": "along c", "isotope": "191Ir", "quadrupole_coupling_size_MHz": 28.8, "highest_NQR_line_MHz": 14.4}, "F": {"Vzz_1e21_V_per_m2": 16.8, "asymmetry": 0.4}}}, "ground_state": {"method": "r²SCAN+U", "program": "dft", "energy_above_hull_meV_per_atom": 10, "magnetic_order": "ferromagnetic"}, "notes_on_the_results": {"notes": ["By Löwdin's projections in the DFT code, Ir's d orbitals hold 7.08 electrons, and dxy + dx²−y² − (dxz + dyz)/2 − dz² is −0.01, with z along the axis of Vzz. These counts move charge from anions to cations, so they compare only between sites with like neighbours, and to about 0.03 electron. A positive imbalance makes Vzz more positive, but uneven p orbitals, which aren't counted, often outweigh it.", "The gradient at Ir is less sure than the known error says."]}, "run_times": {"this_property": ["r²SCAN+U single point with electric field gradients (8 atoms, 8×8×8 k-mesh, spin-polarised): 54 s on 4 vCPUs (Intel Xeon).", "r²SCAN+U single point (8 atoms, 8×8×8 k-mesh, spin-polarised): 40 s on 4 vCPUs (AMD EPYC).", "Together these used 6.3 vCPU-minutes."]}}